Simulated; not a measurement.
{"formula": "Sc2MgMnC", "space_group": "P4/mmm", "property": "relaxed structure and formation energy", "method": {"name": "r²SCAN", "program": "dft", "known_error": "On magnetic metals in our tests, it missed measured formation enthalpies by 0.08 eV per atom and volumes by 2% on average. Its competing phases and elements may have used any of our builds. Put on one zero, their energies agreed within 0.13 meV per atom in nine of ten, but about one magnetic run in fifty ended in another state."}, "notes": ["A learned potential took the relaxation's first steps, and DFT finished it. No distortion of lower symmetry was looked for, except any that an order of spins or orbitals brings, so the crystal may be unstable against one.", "The hull is built from a list of measured and predicted phases of these elements, in the same method. Most of those were relaxed by a learned potential and then loosely by DFT, which in a few left the potential's cell as it was.", "In our tests the cohesive energies of 22 transition metals missed by 0.4 eV per atom on average, and a compound carries its elements' errors in proportion.", "The states at the Fermi level are averaged over about 0.1 eV.", "Our list of phases has no other structure of this formula, so none was compared.", "r²SCAN can give a metal moments that are too large, or that the real one lacks, and can choose the wrong order."], "structure": {"cell": {"a": 4.616, "c": 3.992}, "sites": [["Sc", "2e", 0, 0.5, 0.5], ["Mg", "1a", 0, 0, 0], ["Mn", "1c", 0.5, 0.5, 0], ["C", "1d", 0.5, 0.5, 0.5]], "relaxed_in": "r²SCAN", "before_relaxation": {"source": "a calculated one from the Alexandria database", "space_group": "P4/mmm", "cell": {"a": 4.642, "c": 3.799}, "sites": [["Sc", "2e", 0, 0.5, 0.5], ["Mg", "1a", 0, 0, 0], ["Mn", "1c", 0.5, 0.5, 0], ["C", "1d", 0.5, 0.5, 0.5]]}}, "values": {"formation_energy_eV_per_atom": -0.339, "energy_above_hull_meV_per_atom": 23, "cohesive_energy_eV_per_atom": 4.46, "band_gap_eV": 0.0, "states_at_fermi_level_per_eV_per_atom": 0.6, "unenhanced_sommerfeld_coefficient_mJ_per_K2_per_mol_of_atoms": 1.42, "density_g_per_cm3": 3.54, "volume_Å3_per_atom": 17.01, "magnetic_order": "antiferromagnetic", "kind_of_order_is_decided_in_this_method": true, "net_moment_μB_per_formula_unit": 0.0, "dimensions_of_bonding": 3, "is_polar": false, "nearest_neighbours_Å": {"Mn–C": 2.0, "Sc–C": 2.31, "Sc–Mg": 3.05}, "neighbours": {"Sc": "2 C at 2.31 Å (180° apart), 4 Mg at 3.05 Å, 4 Mn at 3.05 Å and 4 Sc at 3.26 Å", "Mg": "8 Sc at 3.05 Å and 4 Mn at 3.26 Å [cuboctahedron]", "Mn": "2 C at 2.00 Å (180° apart), 8 Sc at 3.05 Å and 4 Mg at 3.26 Å", "C": "2 Mn at 2.00 Å (180° apart) and 4 Sc at 2.31 Å [CMn₂Sc₄ octahedron]"}, "shortest_distances_of_other_pairs_Å": {"Mg–Mg": 3.99, "Mn–Mn": 3.99}, "lowest_mixture_of_other_formulas": [{"formula": "Sc2MgC", "space_group": "R-3m", "share_of_atoms": 0.575, "formation_energy_eV_per_atom": -0.452, "structure_is_from": "Alexandria"}, {"formula": "Sc6Mn23", "space_group": "Fm-3m", "share_of_atoms": 0.181, "formation_energy_eV_per_atom": -0.098, "structure_is_by_analogy": true}, {"formula": "Sc4C3", "space_group": "I-43d", "share_of_atoms": 0.131, "formation_energy_eV_per_atom": -0.641, "structure_is_from": "the Materials Project"}, {"formula": "MgMn", "space_group": "Fd-3m", "share_of_atoms": 0.113, "formation_energy_eV_per_atom": -0.008, "structure_is_by_analogy": true}], "energy_above_that_mixture_meV_per_atom": 23}, "notes_on_the_results": {"notes": ["The formation energy is relative to hcp Sc (ferromagnetic in r²SCAN, unlike the real metal; the moments lower that metal by about 40 meV per Sc atom), hcp Mg, antiferromagnetic δ-Mn (lower in r²SCAN than its usual form) and graphite."]}, "run_times": {"relaxation_and_ground_state": ["The learned potential PET-OMat, first guess at the structure, which DFT may not use (5 atoms): 9 s on 4 vCPUs (AMD EPYC).", "r²SCAN single point, 13 runs (spin-polarised): from 7 s (5 atoms, 490 k-points, light settings) to 47 s (10 atoms, 288 k-points, light settings) on 4 vCPUs (Intel Xeon), summing to 4.2 min.", "r²SCAN relaxation, 2 runs (5 atoms, spin-polarised): 14 s (432 k-points, 4 steps) and 20 s (448 k-points, 8 steps) on 4 vCPUs (Intel Xeon).", "r²SCAN relaxation, 2 runs (10 atoms, spin-polarised, 5 steps): 10 s (6×6×6 k-mesh) and 54 s (216 k-points) on 16 vCPUs (Intel Xeon).", "r²SCAN single point with band energies (10 atoms, 512 k-points, bands at 144 k-points, spin-polarised): 18 s on 16 vCPUs (Intel Xeon).", "Together these used 42 vCPU-minutes."]}}